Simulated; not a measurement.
{"formula": "TaPNCl7", "space_group": "P2_1/c", "property": "relaxed structure and formation energy", "method": {"name": "r²SCAN+rVV10", "program": "dft", "known_error": "On crystals of molecules or chains in our tests, it missed measured formation enthalpies by 0.07 eV per atom and volumes by 3% on average. Its competing phases and elements may have used any of our builds. Put on one zero, their energies agreed within 0.13 meV per atom in nine of ten, but about one magnetic run in fifty ended in another state."}, "notes": ["A learned potential took the relaxation's first steps, and DFT finished it. No distortion of lower symmetry was looked for, except any that an order of spins or orbitals brings, so the crystal may be unstable against one.", "The values with spin–orbit coupling rest on a further run, with no atom moved. All the others leave it out.", "The hull is built from a list of measured and predicted phases of these elements, in the same method. Most of those were relaxed by a learned potential and then loosely by DFT, which in a few left the potential's cell as it was.", "In our tests the cohesive energies of 22 transition metals missed by 0.4 eV per atom on average, and a compound carries its elements' errors in proportion.", "The cohesive energy is relative to free atoms, and not to free molecules.", "A label such as Cl1 counts that element's sites, in the structure's order.", "The formation energy is relative to bcc Ta, black P (measured enthalpies usually start from red P or else from white P, which lies higher), N₂ molecules and Cl₂ molecules.", "Our list of phases has no other structure of this formula, so none was compared.", "In a crystal of molecules, the gap in r²SCAN+rVV10 was typically 35 to 45% narrower than by G₀W₀ in our tests."], "values": {"formation_energy_eV_per_atom": -1.262, "energy_above_hull_meV_per_atom": 43, "cohesive_energy_eV_per_atom": 3.85, "band_gap_eV": 3.53, "gap_is_direct": false, "least_direct_gap_eV": 3.54, "density_g_per_cm3": 3.12, "volume_Å3_per_atom": 25.2, "magnetic_order": "none", "formation_energy_with_spin_orbit_eV_per_atom": -1.26, "band_gap_with_spin_orbit_eV": 3.45, "least_direct_gap_with_spin_orbit_eV": 3.47, "dimensions_of_bonding": 0, "is_polar": false, "nearest_neighbours_Å": {"P–N": 1.55, "Ta–N": 1.86, "P–Cl": 1.97, "Ta–Cl": 2.3}, "neighbours": {"Ta": "1 N at 1.86 Å and 5 Cl at 2.30 to 2.70 Å [TaNCl₅ octahedron, uneven bonds, angles 78 to 102°]", "P": "1 N at 1.55 Å and 3 Cl (1 at 1.97, 1 at 1.98 and 1 at 1.99 Å)", "N": "1 P at 1.55 Å and 1 Ta at 1.86 Å (P–N–Ta 151°)", "Cl1, Cl2 and Cl5": "1 Ta at 2.30 to 2.34 Å", "Cl3, Cl6 and Cl7": "1 P at 1.97 to 1.99 Å", "Cl4": "2 Ta at 2.48 and 2.70 Å (102° apart)"}, "lowest_mixture_of_other_formulas": [{"formula": "TaCl5", "space_group": "C2/m", "share_of_atoms": 0.6, "formation_energy_eV_per_atom": -1.654, "structure_is_from": "the Materials Project"}, {"formula": "PNCl2", "space_group": "P4_1", "share_of_atoms": 0.4, "formation_energy_eV_per_atom": -0.78, "structure_is_from": "our own calculations"}], "energy_above_that_mixture_meV_per_atom": 43}, "structure": {"cell": {"a": 6.381, "b": 11.02, "c": 14.763, "beta": 103.84}, "sites": [["Ta", "4e", 0.0136, 0.0853, 0.1217], ["P", "4e", 0.374, 0.0727, 0.3231], ["N", "4e", 0.2262, 0.1161, 0.2297], ["Cl", "4e", 0.0705, 0.1071, 0.83], ["Cl", "4e", 0.0771, 0.2568, 0.0386], ["Cl", "4e", 0.2095, 0.0003, 0.4085], ["Cl", "4e", 0.2593, 0.5207, 0.5405], ["Cl", "4e", 0.2849, 0.6742, 0.3439], ["Cl", "4e", 0.4186, 0.0544, 0.6928], ["Cl", "4e", 0.4503, 0.705, 0.1066]], "relaxed_in": "r²SCAN+rVV10", "before_relaxation": {"source": "a calculated one from the Materials Project", "space_group": "P2_1/c", "cell": {"a": 6.904, "b": 11.725, "c": 15.525, "beta": 105.65}, "sites": [["Ta", "4e", 0.0203, 0.0801, 0.1197], ["P", "4e", 0.3694, 0.0705, 0.3177], ["N", "4e", 0.2267, 0.1048, 0.2257], ["Cl", "4e", 0.071, 0.0995, 0.837], ["Cl", "4e", 0.0758, 0.2455, 0.0438], ["Cl", "4e", 0.2226, 0.0084, 0.4024], ["Cl", "4e", 0.2401, 0.5221, 0.5412], ["Cl", "4e", 0.2553, 0.6647, 0.3477], ["Cl", "4e", 0.4324, 0.05, 0.6905], ["Cl", "4e", 0.4662, 0.6993, 0.1179]]}}, "notes_on_the_results": {"notes": ["Through its 1 N and 5 Cl, Ta shares an edge with 1 Ta, and a corner with 1 P. Through its 1 N and 3 Cl, P shares a corner with 1 Ta.", "The strongest bonds, judged by their lengths, form separate Ta₂P₂N₂Cl₁₄ groups, and the shortest contact between those is Cl–Cl at 3.32 Å.", "The PNCl₂ in the mixture lies 26 meV per atom below a measured form, which is in space group Pnma (COD 1527202).", "The relaxed crystal is itself among the listed phases, one from the Materials Project, and the Materials Project or the COD lists a sample in its space group.", "No moments survive from a start with parallel spins.", "The band gap is indirect, from the zone-boundary point k = (0.5, 0, 0) to the zone-boundary point k = (0.5, 0.5, −0.5). The least direct gap lies at the zone-boundary point k = (0.5, 0, 0). Here k is in the reciprocal axes of the conventional cell."]}, "run_times": {"relaxation_and_ground_state": ["The learned potential PET-MAD, first guess at the structure, which DFT may not use (40 atoms): 13 s on 4 vCPUs (AMD EPYC).", "r²SCAN+rVV10 single point (40 atoms, 12 k-points, spin-polarised): 27 s on 16 vCPUs (Intel Xeon).", "r²SCAN+rVV10 single point (40 atoms, 6 k-points): 46 s on 4 vCPUs (Intel Xeon).", "r²SCAN+rVV10 relaxation, 2 runs (40 atoms): 35 s (40 k-points, 2 steps) and 57 s (12 k-points, 8 steps) on 16 vCPUs (Intel Xeon).", "r²SCAN+rVV10 single point with band energies, 2 runs (40 atoms, 12 k-points): 27 s (bands at 43 k-points) and 51 s (bands at 35 k-points) on 16 vCPUs.", "r²SCAN+rVV10+SOC single point with band energies (40 atoms, 6 k-points, bands at 13 k-points): 25 s on 16 vCPUs (AMD EPYC).", "Together these used 63 vCPU-minutes."]}}